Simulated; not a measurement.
{"formula": "K2NaScBr6", "space_group": "P2_1/c", "property": "effective masses", "method": {"name": "r²SCAN+rVV10 without spin–orbit coupling or phonons, as the bare bands' conductivity masses, averaged over each edge's carriers at 300 K", "program": "The DFT code and BoltzTraP2 26.3.1"}, "notes": ["A carrier's mass is the harmonic mean over directions.", "The distance to the next band is the least at one k-point, among the states within 0.1 eV of the edge.", "A density-of-states mass gives the effective density of states at 300 K, and can lie under the conductivity mass where a band isn't parabolic.", "The remaining notes are on the crystal's structure and ground state.", "The gap of a halide in r²SCAN+rVV10 is typically 25 to 35% too narrow, by our tests."], "caution": "Some of these results are doubtful; see the notes after them.", "structure": {"cell": {"a": 7.322, "b": 7.793, "c": 12.869, "beta": 124.26}, "sites": [["K", "4e", 0.2215, 0.0816, 0.7508], ["Na", "2a", 0, 0, 0], ["Sc", "2d", 0.5, 0, 0.5], ["Br", "4e", 0.1544, 0.1822, 0.4527], ["Br", "4e", 0.2759, 0.7094, 0.4532], ["Br", "4e", 0.3578, 0.0179, 0.2607]], "relaxed_in": "r²SCAN+rVV10", "starting_structure": "a calculated one from the Open Quantum Materials Database"}, "values": {"electron_mass_mₑ": 12, "electron_masses_by_direction_mₑ": {"at 12° from the normal to the ab plane": 10, "along b": 11, "at 12° from a": 20}, "electron_density_of_states_mass_mₑ": 9.9, "effective_density_of_conduction_states_at_300_K_per_cm3": 7.8e+20, "conduction_bottom_at": "Γ", "distance_to_the_next_conduction_band_eV": 0.0, "hole_mass_mₑ": 12, "hole_masses_by_direction_mₑ": {"at 9° from c": 8.3, "along b": 15, "at 9° from the normal to the bc plane": 15}, "hole_density_of_states_mass_mₑ": 15, "effective_density_of_valence_states_at_300_K_per_cm3": 1.4e+21, "valence_top_at": "Γ", "distance_to_the_next_valence_band_eV": 0.0}, "ground_state": {"method": "r²SCAN+rVV10", "program": "dft", "energy_above_hull_meV_per_atom": 0, "magnetic_order": "none"}, "notes_on_the_results": {"notes": ["The remaining notes are on the crystal's structure and ground state.", "An estimate puts this formula's other structure higher. It rests on a stored DFT result in the DFT code's r²SCAN, shifted by a fit to the scale of the DFT code's r²SCAN+rVV10. Only the shift depends on a structure that a learned potential relaxed."], "on_the_method": {"known_error": "We have no test on bands as narrow as its electrons' and holes', whose masses depend strongly on the functional, and whose real carriers often hop as small polarons."}}, "run_times": {"this_property": ["r²SCAN+rVV10 single point with band energies, 5 runs (20 atoms, 24 k-points): from 11 s (bands at 33 k-points) to 63 s (bands at 320 k-points) on 16 vCPUs (Intel Xeon), summing to 2.7 min.", "r²SCAN+rVV10 single point with band energies (20 atoms, 24 k-points, bands at 1 k-point): 17 s on 4 vCPUs (Intel Xeon).", "BoltzTraP2, band interpolation and Boltzmann transport (20 atoms, 19 bands, 482 irreducible k-points): 4 s on 4 vCPUs (AMD EPYC).", "Together these used 45 vCPU-minutes."]}}